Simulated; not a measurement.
{"formula": "C14H16CdN10O8", "space_group": "P-1", "property": "relaxed structure and formation energy", "method": {"name": "r²SCAN+rVV10", "program": "dft", "known_error": "On molecular and organic crystals with hydrogen in our tests, none with a Hubbard U, it put 14 formation energies 0.1 eV per atom below their measured enthalpies, and made volumes 5% too small, on average. Its competing phases and elements may have used any of our builds. Put on one zero, their energies agreed within 0.13 meV per atom in nine of ten, but about one magnetic run in fifty ended in another state."}, "notes": ["The hull is built from a list of measured and predicted phases of these elements, in the same method. Most of those were relaxed by a learned potential and then loosely by DFT, which in a few left the potential's cell as it was.", "The formation energy leaves out zero-point energy, which matters with so much hydrogen.", "The cohesive energy is relative to free atoms, and not to free molecules.", "An organic compound can lie far above the hull and still keep, since its bonds change only over high barriers.", "The groups are judged by their atoms' distances, and leave out bonds to metals.", "A label such as C1 counts that element's sites, in the structure's order.", "The formation energy is relative to hcp Cd, graphite, O₂ molecules, N₂ molecules and H₂ molecules.", "Our list of phases has no other structure of this formula, so none was compared.", "In a crystal of molecules, the gap in r²SCAN+rVV10 was typically 35 to 45% narrower than by G₀W₀ in our tests."], "values": {"formation_energy_eV_per_atom": -0.378, "energy_above_hull_meV_per_atom": 206, "cohesive_energy_eV_per_atom": 4.81, "band_gap_eV": 3.26, "gap_is_direct": false, "least_direct_gap_eV": 3.46, "density_g_per_cm3": 2.01, "volume_Å3_per_atom": 9.54, "magnetic_order": "none", "covalent_groups_of_non_metals_per_formula_unit": {"C7H4N5O2": 2, "H2O": 4}, "dimensions_of_bonding": 0, "is_polar": false, "nearest_neighbours_Å": {"O–H": 0.98, "C–H": 1.08, "C–O": 1.23, "N–N": 1.31, "C–N": 1.33, "C–C": 1.38, "Cd–O": 2.3}, "neighbours": {"Cd": "2 O at 2.30 Å and 4 N (2 at 2.32 and 2 at 2.40 Å) [CdO₂N₄ octahedron, angles 73 to 107°]", "C1": "2 N at 1.34 Å and 1 C at 1.46 Å", "C2": "1 N at 1.35 Å and 2 C at 1.39 and 1.46 Å", "C3 and C6": "1 H at 1.08 Å and 2 C at 1.38 to 1.39 Å (C–C–C 118 to 119°)", "C4": "1 H at 1.08 Å, 1 N at 1.33 Å and 1 C at 1.39 Å (N–C–C 122°)", "C5": "2 O at 1.23 and 1.31 Å (125° apart) and 1 C at 1.48 Å", "C7": "3 C (2 at 1.39 and 1 at 1.48 Å)", "O1": "2 H at 0.98 Å (108° apart)", "O2": "1 C at 1.23 Å", "O3": "2 H at 0.98 and 0.99 Å (110° apart) and 1 Cd at 2.30 Å", "O4": "1 H at 1.03 Å and 1 C at 1.31 Å", "N1": "1 N at 1.33 Å and 1 C at 1.34 Å (N–N–C 105°)", "N2": "1 N at 1.32 Å, 1 C at 1.34 Å (N–N–C 106°) and 1 Cd at 2.32 Å", "N3": "2 C at 1.33 and 1.35 Å (119° apart) and 1 Cd at 2.40 Å", "N4 and N5": "2 N at 1.31 to 1.33 Å (109 to 110° apart)", "H1": "1 O at 0.98 Å, facing 1 O at 1.75 Å (O–H···O 167°)", "H2, H5 and H7": "1 O at 0.98 to 0.99 Å, facing 1 N at 1.79 to 1.83 Å (O–H···N 161 to 169°)", "H3, H6 and H8": "1 C at 1.08 Å", "H4": "1 O at 1.03 Å, facing 1 O at 1.50 Å (O–H···O 169°)"}, "lowest_mixture_of_other_formulas": [{"formula": "NH4CH2O2N", "space_group": "Ibam", "share_of_atoms": 0.561, "formation_energy_eV_per_atom": -0.731, "structure_is_from": "the Materials Project"}, {"formula": "C", "share_of_atoms": 0.204}, {"formula": "CdCO3", "space_group": "R-3c", "share_of_atoms": 0.102, "formation_energy_eV_per_atom": -1.547, "structure_is_from": "the Materials Project"}, {"formula": "N2", "space_group": "P4_2/mnm", "share_of_atoms": 0.082, "formation_energy_eV_per_atom": -0.047, "structure_is_from": "the Materials Project"}, {"formula": "C3H6N6", "space_group": "P2_1/c", "share_of_atoms": 0.051, "formation_energy_eV_per_atom": -0.23}], "energy_above_that_mixture_meV_per_atom": 206}, "structure": {"cell": {"a": 6.008, "b": 7.183, "c": 12.131, "alpha": 85.05, "beta": 87.21, "gamma": 63.67}, "sites": [["Cd", "1a", 0, 0, 0], ["C", "2i", 0.0081, 0.659, 0.1776], ["C", "2i", 0.1648, 0.7304, 0.2312], ["C", "2i", 0.2725, 0.6389, 0.3329], ["C", "2i", 0.3362, 0.962, 0.2235], ["C", "2i", 0.3823, 0.0486, 0.6258], ["C", "2i", 0.4196, 0.7132, 0.3796], ["C", "2i", 0.4532, 0.8771, 0.3246], ["O", "2i", 0.121, 0.7293, 0.6012], ["O", "2i", 0.2487, 0.1481, 0.5476], ["O", "2i", 0.367, 0.7752, 0.9213], ["O", "2i", 0.3932, 0.8748, 0.6737], ["N", "2i", 0.0552, 0.4902, 0.7819], ["N", "2i", 0.1006, 0.2579, 0.9199], ["N", "2i", 0.1954, 0.8901, 0.1774], ["N", "2i", 0.2071, 0.4953, 0.8563], ["N", "2i", 0.2339, 0.357, 0.939], ["H", "2i", 0.0132, 0.2061, 0.4521], ["H", "2i", 0.0711, 0.6505, 0.6593], ["H", "2i", 0.2401, 0.5126, 0.3732], ["H", "2i", 0.2712, 0.8312, 0.6398], ["H", "2i", 0.3423, 0.6663, 0.8876], ["H", "2i", 0.3609, 0.0889, 0.1785], ["H", "2i", 0.5158, 0.7112, 0.968], ["H", "2i", 0.4896, 0.3538, 0.5422]], "relaxed_in": "r²SCAN+rVV10", "before_relaxation": {"source": "a measured one from the Crystallography Open Database", "space_group": "P-1", "cell": {"a": 6.102, "b": 7.38, "c": 12.383, "alpha": 84.17, "beta": 88.91, "gamma": 65.71}, "sites": [["Cd", "1a", 0, 0, 0], ["C", "2i", 0.0057, 0.6657, 0.1737], ["C", "2i", 0.1662, 0.7342, 0.2278], ["C", "2i", 0.279, 0.6428, 0.3278], ["C", "2i", 0.3373, 0.9619, 0.2223], ["C", "2i", 0.3804, 0.0465, 0.6283], ["C", "2i", 0.4257, 0.7149, 0.3743], ["C", "2i", 0.4557, 0.8772, 0.3223], ["O", "2i", 0.1141, 0.7305, 0.6064], ["O", "2i", 0.25, 0.1386, 0.5504], ["O", "2i", 0.3461, 0.7771, 0.9274], ["O", "2i", 0.3942, 0.8766, 0.6759], ["N", "2i", 0.0549, 0.4825, 0.7873], ["N", "2i", 0.1029, 0.2491, 0.923], ["N", "2i", 0.195, 0.892, 0.1755], ["N", "2i", 0.208, 0.4857, 0.8617], ["N", "2i", 0.2355, 0.3463, 0.9431], ["H", "2i", 0.008, 0.219, 0.437], ["H", "2i", 0.071, 0.666, 0.657], ["H", "2i", 0.2547, 0.5324, 0.3633], ["H", "2i", 0.283, 0.84, 0.652], ["H", "2i", 0.305, 0.679, 0.913], ["H", "2i", 0.3582, 0.0732, 0.1859], ["H", "2i", 0.485, 0.727, 0.96], ["H", "2i", 0.494, 0.3468, 0.5581]]}}, "measured": ["Measured at an unlisted temperature: a = 6.102 Å, b = 7.380 Å, c = 12.383 Å, α = 84.17°, β = 88.91° and γ = 65.71° (Yin et al., Acta Crystallographica E, 2009; COD 2221454). The relaxed volume is 7.5% smaller. In the measured cell, the relaxed fractional coordinates put every atom but H within 0.15 Å of its measured place, and every H within 0.39 Å. A measured place of H is often rough, above all where it was found with X-rays, which hardly see H and put it too near the atom that it is bonded to."], "notes_on_the_results": {"notes": ["DFT reaches this structure both by itself and after a learned potential has taken the relaxation's first steps. No distortion of lower symmetry was looked for, except any that an order of spins or orbitals brings, so the crystal may be unstable against one.", "Its volume ends 8% smaller than in the measured structure from which it began. The calculation leaves out thermal and zero-point expansion.", "The strongest bonds, judged by their lengths, form separate CdC₁₄O₆N₁₀H₁₂ and H₂O groups, and the shortest contact between those is O–H at 1.50 Å. Between atoms other than H it is O–O at 2.52 Å.", "No moments survive from a start with parallel spins.", "The band gap is indirect, from Γ to the zone-boundary point k = (0.5, 0.5, 0). The least direct gap lies at Γ. Here k is in the reciprocal axes of the conventional cell."]}, "run_times": {"relaxation_and_ground_state": ["The learned potential PET-MAD, first guess at the structure, which DFT may not use (49 atoms): 42 s on 4 vCPUs (AMD EPYC).", "r²SCAN+rVV10 single point, 2 runs (49 atoms, 24 k-points, spin-polarised): 13 to 15 s each on 16 vCPUs (AMD EPYC).", "r²SCAN+rVV10 relaxation, 5 runs (49 atoms): from 12 s (24 k-points, 2 steps) to 38 s (24 k-points, 15 steps) on 16 vCPUs, summing to 1.9 min.", "r²SCAN+rVV10 single point with band energies, 3 runs (49 atoms, 24 k-points): from 11 s (bands at 15 k-points) to 24 s (bands at 113 k-points) on 16 vCPUs (AMD EPYC), summing to 48 s.", "Together these used 53 vCPU-minutes."]}}